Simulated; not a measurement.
{"fragment": "CH2", "formula": "CH2", "covered_by": "Cl*, 6 in the cell, or 6.0 a nm²", "face": "Rh(111)", "about": "Part of a network of reactions for the thermal atomic layer deposition of Rh on itself. The slab was cut from the crystal at rev-vdW-DF2's lattice (a = 3.811 Å), and is 6.6 Å thick, with its lowest 50% of atoms held. In rev-vdW-DF2's tests of this slab with Cl, CO and an adatom, a finer k-mesh than the energies' moved an energy of adsorption by up to 0.01 eV (0.6%), a wider cell (where the site was the same) by 0.04 eV (2.1%), and more held layers by 0.06 eV (3.0%), where the percentages are of those energies' mean size. The clean slab has no moment in rev-vdW-DF2, but r²SCAN+rVV10 has a magnetic state that is 3 meV an atom lower, which isn't used.", "method": "Plane-wave PAW DFT in our DFT code. rev-vdW-DF2 made the structures and vibrations, from starts that learned potentials proposed, and r²SCAN+rVV10, optB88-vdW and RPBE are single points on those structures. optB88-vdW is close kin to rev-vdW-DF2, so their agreement shows little. RPBE has no dispersion, so it binds large fragments too weakly, to the slab and to each other. A star marks what is adsorbed. Energies are electronic, with no zero-point energy unless they say so. PET-MAD ran with D3 dispersion. The slab is Rh64, with its lowest 32 atoms held, in a cell of 1.01 nm² by 22.5 Å, with a dipole correction. Its k-mesh is 2×2 shifted for structures and 3×3 shifted for energies, which are extrapolated from a Gaussian smearing of 0.2 eV. Each energy had a search for lower electronic states. rev-vdW-DF2's also tested for a magnet, and the other methods have spin only where it found one. In a bond or a structure the slab's atoms are marked (s) and the layer's (l), and z is from the slab's highest atom under the layer alone. Atoms count as bonded within 1.22 times the sum of their covalent radii plus 0.1 Å, and hollows of different stacking aren't told apart. Wavenumbers are with the slab held still, so by the reduced mass the stretch of a bond to one of its atoms is too low, by up to about half where that atom is much the lighter. The layer is held still too, so the stretch of a heavy atom's bond to one of its light atoms can be several times too low. The layer's copies are spectators, and whatever the equation names is added to them. Every structure has that same count, which stay whole on the slab but are arranged anew, and its energy is taken against the layer alone, as its own search arranged it, which needn't be the lowest way. What is added can squeeze the spectators into the rest of a small cell, which can cost more than on a wide face at this coverage. Only a metal atom that is added, bare or in a complex, may bond to spectators, and not if one of its ligands is their like. Any other bond to one counts as another species, and so as another step. Whether such a layer would form, or last at a process's temperature, isn't tested here.", "the_layer_alone_in_rev-vdW-DF2": {"copies_by_their_bonds": {"Cl to 3 Rh": 4, "Cl to 2 Rh": 2}}, "known_errors": ["Against 9 binding energies of H, O and small molecules on Ru, Rh and Ir, derived from measurements, the mean absolute error was 0.33 eV (29% of the mean size) in rev-vdW-DF2, 0.49 (43%) in r²SCAN+rVV10, 0.33 (29%) in optB88-vdW and 0.29 (25%) in RPBE. In rev-vdW-DF2, all of them were too strong. RPBE's error is mostly that of NH₃ and two alkanes, which it binds too weakly or not at all. In rev-vdW-DF2, 7 differences between them of over 0.2 eV (0.61 on average) were 25% off, and 100% had the right sign. So rev-vdW-DF2 missed our pass mark (0.2 eV and 25%, with differences under 50% off and 85% right in sign). Trends between faces are barely tested. No measured case had a halogen, a precursor or a large ligand, or was on Mo or a compound.", "That check is of clean faces. Among spectators only two values were checked, water's binding among O on Ru and CO's barrier to burning among O on Rh (with 0.44 of a layer, against the measured 0.5), and the mean absolute error was 0.18 eV (20% of the mean size) in rev-vdW-DF2, 0.33 (37%) in r²SCAN+rVV10, 0.18 (21%) in optB88-vdW and 0.27 (30%) in RPBE. These are too few for a pass.", "A lower arrangement may exist. A fragment that is no step's reactant has seldom had such a start.", "Of 161 random states and tops on covered faces, a search twice as long from another seed found one lower by over 0.1 eV for 29 (18%), by 1.12 eV at most, and only a higher one for 25. It found one for 1 of the 2 that had none.", "In 14 random cases with no spin in the narrower cells, VASP's r²SCAN+rVV10 gave the saddles' heights over their two ends within 0.008 eV of this program's on average (1.0% of their mean size), and 0.04 eV at worst."], "search": "The learned potential PET-MAD relaxed 72 starts, and then 32 changes to the lowest. Some were set aside, as it bonded to a spectator (12 starts). Another learned potential relaxed the lowest again. DFT relaxed 5 of the proposed structures.", "reaction": "CH4(g) → CH2* + H2(g)", "its_energy_eV": {"covered": {"rev-vdW-DF2": 1.07, "r²SCAN+rVV10": 1.09, "optB88-vdW": 1.05, "RPBE": 1.58, "range": "0.53 eV, 44% of their mean size (0.04 eV without RPBE)", "signs": "agree"}, "clean": {"rev-vdW-DF2": 0.66, "r²SCAN+rVV10": 0.62, "optB88-vdW": 0.75, "RPBE": 1.19}}, "rise_from_the_clean_face_eV": {"rev-vdW-DF2": 0.4, "r²SCAN+rVV10": 0.48, "optB88-vdW": 0.3, "RPBE": 0.39, "range": "0.18 eV, 46% of their mean size (0.18 eV without RPBE)", "signs": "agree"}, "in_rev-vdW-DF2": {"bonded": "C to 2 Rh", "bonded_on_the_clean_face": "C to 3 Rh; H to 1 Rh", "bonds_to_the_slab_Å": {"C1–Rh(s)": [1.99, 2.06]}, "own_bonds_Å": {"C1–H2": 1.1, "C1–H3": 1.1}, "bader_charge_e": -0.15, "bader_charges_e": {"C1": -0.26, "H2": 0.05, "H3": 0.06}, "work_function_eV": {"the_layer_alone": 5.45, "with_it": 5.41}, "wavenumbers_cm-1": "197 381 563 568 658 854 1328 2930 3007", "to_the_nearest_spectators_Å": ["H3–Cl(l) 2.79", "H2–Cl(l) 2.82", "C1–Cl(l) 3.17"], "structure_Å": "C1 0.00 0.00 1.67; H2 0.79 0.46 2.27; H3 -0.80 -0.41 2.30; Rh(s) 0.70 -1.34 0.26; Rh(s) -0.57 0.96 0.01; Cl(l) -3.40 -1.39 1.99; Cl(l) 3.57 0.25 1.85; Cl(l) 1.54 -2.74 2.06"}, "run_times": ["a search for a fragment's layers with the learned potential PET-MAD (80 atoms): 1,320 s on 16 vCPUs (AMD EPYC).", "anneals by molecular dynamics, and relaxations with a learned potential, and not DFT (70 atoms): 82 s on one shared H100.", "relaxations with a learned potential, and not DFT, 2 runs (70 to 73 atoms): 1 s each on one shared H100.", "rev-vdW-DF2 relaxation of a slab in our DFT code, 10 runs (70 to 73 atoms): 43 to 179 s each on 16 vCPUs (AMD EPYC, Intel Xeon).", "rev-vdW-DF2 single point on a slab in our DFT code, with a search for lower electronic states, 4 runs (70 to 73 atoms): 22 to 584 s each on 16 vCPUs (AMD EPYC, Intel Xeon).", "a search for a fragment's poses with the learned potential PET-MAD (67 atoms): 74 s on 16 vCPUs (AMD EPYC).", "a search for a fragment's poses among spectators with the learned potential PET-MAD (73 atoms): 196 s on 16 vCPUs (Intel Xeon).", "r²SCAN+rVV10 single point on a slab in our DFT code, with a search for lower electronic states, 2 runs (70 to 73 atoms): 106 to 440 s each on 16 vCPUs (AMD EPYC, Intel Xeon).", "optB88-vdW single point on a slab in our DFT code, with a search for lower electronic states, 2 runs (70 to 73 atoms): 40 to 66 s each on 16 vCPUs (AMD EPYC, Intel Xeon).", "RPBE single point on a slab in our DFT code, with a search for lower electronic states, 2 runs (70 to 73 atoms): 27 to 89 s each on 16 vCPUs (AMD EPYC, Intel Xeon).", "rev-vdW-DF2 force constants of an adsorbate by finite differences in our DFT code (73 atoms): 571 s on 16 vCPUs (Intel Xeon)."]}